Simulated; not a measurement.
{"formula": "Sr12Ti8O27", "space_group": "P-1", "property": "electric field gradients and quadrupole couplings", "method": {"name": "r²SCAN+U (U = 1.4 eV on Ti)", "program": "dft", "known_error": "In our tests on 74 crystals, none a known magnet or with a U, 83 quadrupole couplings lay typically 10% from the measured ones, but small ones can be far off, and in four salts with nearly degenerate d orbitals Fe's Mössbauer splittings were mostly 1.6 to 3 times too large."}, "notes": ["The gradients are for atoms at rest. Vzz is the tensor's principal value of largest size. A coupling is the size of eQVzz/h, for the isotope's tabulated quadrupole moment Q (Stone, IAEA, INDC(NDS)-0833, 2021). A site's number counts its element's sites in the structure's order.", "The gradients are those of the magnetic state, whose order, uneven filling of the orbitals or slight distortion can give a site a gradient or an asymmetry that the structure's symmetry forbids. Where it makes a site's atoms differ, the largest is given. An NQR line leaves out the hyperfine field of that order, which would split it.", "The remaining notes are on the crystal's structure and ground state.", "r²SCAN+U can choose the wrong magnetic order, or give one to a crystal that really has none.", "A U can give moments to a compound with one d electron that really has none, as it does the metal SrVO₃, and VO₂, whose ions really pair."], "caution": "Some of these results are doubtful; see the notes after them.", "values": {"sites": {"Sr1": {"Vzz_1e21_V_per_m2": -5.6, "asymmetry": 0.7, "isotope": "87Sr", "quadrupole_coupling_size_MHz": 41.3, "highest_NQR_line_MHz": 6.61}, "Sr2": {"Vzz_1e21_V_per_m2": 1.7, "asymmetry": 0.39, "isotope": "87Sr", "quadrupole_coupling_size_MHz": 12.6, "highest_NQR_line_MHz": 2.07}, "Sr3": {"Vzz_1e21_V_per_m2": -6.04, "asymmetry": 0.66, "isotope": "87Sr", "quadrupole_coupling_size_MHz": 44.6, "highest_NQR_line_MHz": 7.16}, "Sr4": {"Vzz_1e21_V_per_m2": -5.64, "asymmetry": 0.66, "isotope": "87Sr", "quadrupole_coupling_size_MHz": 41.6, "highest_NQR_line_MHz": 6.68}, "Sr5": {"Vzz_1e21_V_per_m2": 1.88, "asymmetry": 0.32, "isotope": "87Sr", "quadrupole_coupling_size_MHz": 13.9, "highest_NQR_line_MHz": 2.29}, "Sr6": {"Vzz_1e21_V_per_m2": -5.7, "asymmetry": 0.7, "isotope": "87Sr", "quadrupole_coupling_size_MHz": 42.0, "highest_NQR_line_MHz": 6.72}, "Ti1": {"Vzz_1e21_V_per_m2": -1.85, "asymmetry": 0.15, "Vzz_axis": "towards a neighbouring O", "isotope": "49Ti", "quadrupole_coupling_size_MHz": 11.0, "highest_NQR_line_MHz": 2.36}, "Ti2": {"Vzz_1e21_V_per_m2": -0.23, "asymmetry": 0.78, "Vzz_axis": "at 75° to its shortest bond (to O)", "isotope": "49Ti", "quadrupole_coupling_size_MHz": 1.37, "highest_NQR_line_MHz": 0.274}, "Ti3": {"Vzz_1e21_V_per_m2": 0.23, "asymmetry": 0.61, "Vzz_axis": "towards a neighbouring O", "isotope": "49Ti", "quadrupole_coupling_size_MHz": 1.38, "highest_NQR_line_MHz": 0.285}, "Ti4": {"Vzz_1e21_V_per_m2": 8.35, "asymmetry": 0.35, "Vzz_axis": "towards a neighbouring O", "isotope": "49Ti", "quadrupole_coupling_size_MHz": 49.9, "highest_NQR_line_MHz": 10.6}, "O1": {"Vzz_1e21_V_per_m2": -0.87, "asymmetry": 0.35, "isotope": "17O", "quadrupole_coupling_size_MHz": 0.537, "highest_NQR_line_MHz": 0.157}, "O2": {"Vzz_1e21_V_per_m2": 1.6, "asymmetry": 0.28, "isotope": "17O", "quadrupole_coupling_size_MHz": 0.989, "highest_NQR_line_MHz": 0.292}, "O3": {"Vzz_1e21_V_per_m2": 1.98, "asymmetry": 0.11, "isotope": "17O", "quadrupole_coupling_size_MHz": 1.23, "highest_NQR_line_MHz": 0.367}, "O4": {"Vzz_1e21_V_per_m2": -0.61, "asymmetry": 0.77, "isotope": "17O", "quadrupole_coupling_size_MHz": 0.377, "highest_NQR_line_MHz": 0.104}, "O5": {"Vzz_1e21_V_per_m2": -1.57, "asymmetry": 0.78, "isotope": "17O", "quadrupole_coupling_size_MHz": 0.969, "highest_NQR_line_MHz": 0.266}, "O6": {"Vzz_1e21_V_per_m2": 2.51, "asymmetry": 0.79, "isotope": "17O", "quadrupole_coupling_size_MHz": 1.56, "highest_NQR_line_MHz": 0.426}, "O7": {"Vzz_1e21_V_per_m2": 1.53, "asymmetry": 0.36, "isotope": "17O", "quadrupole_coupling_size_MHz": 0.946, "highest_NQR_line_MHz": 0.277}, "O8": {"Vzz_1e21_V_per_m2": 1.62, "asymmetry": 0.58, "isotope": "17O", "quadrupole_coupling_size_MHz": 1.0, "highest_NQR_line_MHz": 0.284}, "O9": {"Vzz_1e21_V_per_m2": -2.29, "asymmetry": 0.95, "isotope": "17O", "quadrupole_coupling_size_MHz": 1.42, "highest_NQR_line_MHz": 0.379}, "O10": {"Vzz_1e21_V_per_m2": 2.46, "asymmetry": 0.94, "isotope": "17O", "quadrupole_coupling_size_MHz": 1.52, "highest_NQR_line_MHz": 0.407}, "O11": {"Vzz_1e21_V_per_m2": 0.25, "asymmetry": 0.41, "isotope": "17O", "quadrupole_coupling_size_MHz": 0.154, "highest_NQR_line_MHz": 0.045}, "O12": {"Vzz_1e21_V_per_m2": -0.61, "asymmetry": 0.82, "isotope": "17O", "quadrupole_coupling_size_MHz": 0.378, "highest_NQR_line_MHz": 0.103}, "O13": {"Vzz_1e21_V_per_m2": 1.87, "asymmetry": 0.17, "isotope": "17O", "quadrupole_coupling_size_MHz": 1.15, "highest_NQR_line_MHz": 0.345}, "O14": {"Vzz_1e21_V_per_m2": -2.33, "asymmetry": 0.91, "isotope": "17O", "quadrupole_coupling_size_MHz": 1.44, "highest_NQR_line_MHz": 0.387}}}, "structure": {"cell": {"a": 7.874, "b": 8.79, "c": 10.513, "alpha": 94.76, "beta": 100.78, "gamma": 116.6}, "sites": [["Sr", "2i", 0.022, 0.3489, 0.3673], ["Sr", "2i", 0.1119, 0.7424, 0.9993], ["Sr", "2i", 0.2335, 0.163, 0.6321], ["Sr", "2i", 0.2522, 0.8357, 0.3612], ["Sr", "2i", 0.369, 0.2565, 0.9998], ["Sr", "2i", 0.4926, 0.6558, 0.6335], ["Ti", "2i", 0.0712, 0.0484, 0.1927], ["Ti", "2i", 0.1792, 0.4531, 0.8062], ["Ti", "2i", 0.3237, 0.5491, 0.1941], ["Ti", "2i", 0.4175, 0.9453, 0.7826], ["O", "1a", 0, 0, 0], ["O", "2i", 0.0567, 0.209, 0.8056], ["O", "2i", 0.072, 0.5481, 0.1933], ["O", "2i", 0.113, 0.4153, 0.6124], ["O", "2i", 0.1426, 0.0978, 0.3877], ["O", "2i", 0.1951, 0.955, 0.8203], ["O", "2i", 0.201, 0.3058, 0.1942], ["O", "2i", 0.2483, 0.4981, 0.0001], ["O", "2i", 0.3121, 0.7127, 0.8199], ["O", "2i", 0.3299, 0.0454, 0.1834], ["O", "2i", 0.348, 0.8999, 0.6042], ["O", "2i", 0.4017, 0.6068, 0.388], ["O", "2i", 0.4286, 0.4525, 0.8083], ["O", "2i", 0.4462, 0.8028, 0.1815]], "relaxed_in": "r²SCAN+U (U = 1.4 eV on Ti)", "starting_structure": "a guess, made by putting other elements into another crystal's structure, and relaxing or resizing it with learned potentials"}, "ground_state": {"method": "r²SCAN+U", "program": "dft", "energy_above_hull_meV_per_atom": 7, "magnetic_order": "antiferromagnetic"}, "notes_on_the_results": {"notes": ["Where the asymmetry is near 1, Vzz's sign and axis say little.", "The remaining notes are on the crystal's structure and ground state.", "The lowest calculated mixture of competing phases rests on the fitted energy of Ti, with which that metal's compounds are usually off by 0.1 eV for each of its atoms, and seldom by over 0.3. Alloys and other metal-rich compounds of Ti are left out in r²SCAN+U, and one of them might lower the mixture.", "The electrons with a U may settle in several states, and this is the lowest that a search found in this cell."]}, "run_times": {"this_property": ["r²SCAN+U single point with electric field gradients (94 atoms, 40 k-points, spin-polarised): 9.5 min on 16 vCPUs (AMD EPYC)."]}}